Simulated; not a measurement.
{"property": "the formation energy and dipole of a step, from a vicinal face", "crystal": "TiN, in the rock salt structure", "terrace": "Ti-ended (111)", "step": "the A step (close-packed, with a square microfacet)", "vicinal_face": "(113)", "PBEsol_sizes_ang": {"terraces' width": 4.3, "step's period": 2.98, "step's height": 2.43}, "series": ["The A step (close-packed, with a square microfacet) on Ti-ended TiN(111), by the terraces' width", "The A step (close-packed, with a square microfacet) between metal-ended (111) terraces, on the (113) faces of rock salt crystals, by the crystal"], "method": "Plane-wave PAW DFT in VASP 6.6.1, in r²SCAN+rVV10, PBEsol, RPBE and LDA, with the datasets N and Ti_pv (made for PBE), a cutoff of 500 eV and 0.3 eV of first-order Methfessel–Paxton smearing, from which the energies are extrapolated to none. In rVV10, b is 11.95. PBEsol relaxed the atoms, keeping their symmetry, until no force passed 0.005 eV/Å, with rough real-space projectors and 55 k-points in the whole zone. Each method's energy is a single point on that structure, stretched to the method's own bulk lattice, on 264 k-points in PBEsol and as dense a mesh in the others. Each slab's energy includes a small correction for the truncation of its Ewald sum. The runs have no spin. There is no spin–orbit, zero-point or thermal term. No reconstruction was tried, though some real faces and edges have one.", "definitions": "A vicinal face is a regular staircase of terraces and steps, each one layer high. The step's energy is the face's energy less that of its terraces, for each period or length of step, so it includes the steps' interaction at this spacing. The terraces' part is read from a straight line through the energies of relaxed flat slabs of 3 to 11 layers, whose single points have 1369 k-points, at as many Ti atoms for the area projected on the terrace. That fit, and the mean that gives the terrace's work function, weight the thicker slabs more. The edge can end at different rows of atoms, and 2 such endings are given, from the lowest in PBEsol up. Each is the one that lacks fewest neighbours for its composition, of those in which each of the layer's planes ends in a whole row. Compositions that are off by 1.5 atoms or more in each period weren't tried, nor edges with a singly bonded atom. No edge with partly filled rows or swapped atoms was tried. An edge with more or less N has an energy that depends on the chemical potentials. It's given midway between the limits that the pure elements set at 0 K (with N as N₂ gas), and at each limit, though other compounds may narrow that range. This terrace's planes have each element in turn, and a layer is one of each. Its surface energy is given at the midway potentials too, where its other ending may be the lower. The dipole is the fall in the work function from the flat terrace's, times the face's area for each period of step and the vacuum's permittivity, and is positive with its positive end outward. Each slab was cut from the bulk crystal with a centre of inversion, so that its two faces are alike, and no atom is held. Lengths are in Å, and atoms are listed from the outermost in. Neighbours are those within 2.53 Å as cut. An atom's move and the mean change in its distances to them are from the slab as cut. Its d centre is the mean energy of its filled d states, relative to the Fermi level.", "known_errors": "This method missed our check against 13 measured step energies, some of which are free energies at high temperature. r²SCAN+rVV10's median error was 17% (PBEsol 11%, LDA 14%, RPBE 41%), within our mark of 20%, but only 61% of clearly different pairs came in the right order, where we asked for 80%. Its eight values on Cu, Ag, Pt and Pb were all within 20%, and two on TiN(100) within 31%. On Nb(110) it was five times the measured value, whose surface probably held oxygen. Its dipoles were 28% under the measured one on Cu(111), and 76% under on Pt(111). In PBEsol tests, steps' energies on Cu(111), Cu(100), Ru(0001), Mo(110) and Ir(111) stayed within ±1.5% in slabs 16 to 24 Å thick. Al's were up to 17% higher at 18 Å than at 24 Å with a denser k-mesh and wider smearing, and their dipoles were up to 3.5 times as large, or of the other sign. From 24 to 36 Å, four of Al's then stayed within ±3%, though their dipoles still moved by 10 to 28%. One on Ir(110) varied by ±9% from 18 to 30 Å, one on Pb(100) by ±10% from 18 to 24 Å, and one on Pb(111) by ±13% from 18 to 36 Å. On wide terraces of Cu and Ag, a k-mesh 1.7 times as dense each way moved them by 1 to 3%. Relaxing in each method moved those on Cu, Ru, Mo and TiN(100) by at most 0.5%. None of 13 steps found a lower structure when shaken in a cell twice as long.", "endings": [{"ending": "the first, in which the atom with fewest neighbours is N, with 3, and each period has 1.3 more N atoms than the crystal and its terraces would have", "step_energy_meV_per_period": {"r²SCAN+rVV10": -1031, "PBEsol": -683, "RPBE": -751, "LDA": -707}, "step_energy_meV_per_ang": {"r²SCAN+rVV10": -344.4, "PBEsol": -229.4, "RPBE": -248.1, "LDA": -239.1}, "step_energy_at_the_Ti-rich_limit_meV_per_period": {"r²SCAN+rVV10": 1696, "PBEsol": 1908, "RPBE": 1295, "LDA": 2197}, "step_energy_at_the_N-rich_limit_meV_per_period": {"r²SCAN+rVV10": -3759, "PBEsol": -3274, "RPBE": -2797, "LDA": -3611}, "changes_in_PBEsol's_energy_per_period_in_numerical_checks": {"a slab about 13 Å thick in place of 18": "+2 meV (0%)", "a k-mesh about 1.25 times as coarse each way": "+0 meV (0%)", "the two flat slabs of the nearest thicknesses in place of the line through all": "-9 meV (1%)"}, "trial_with_spin": "In r²SCAN+rVV10, on the relaxation's k-mesh and begun with 1 μB on each transition-metal atom, the thinner slab kept no moment over 0.05 μB.", "vicinal_face's_surface_energy_J_per_m2": {"r²SCAN+rVV10": 2.648, "PBEsol": 2.634, "RPBE": 1.944, "LDA": 2.912}, "vicinal_face's_work_function_eV": {"r²SCAN+rVV10": 4.51, "PBEsol": 4.52, "RPBE": 4.34, "LDA": 4.8}, "step_dipole_debye_per_period": {"LDA": 0.012}, "change_in_PBEsol's_dipole_on_the_thinner_slab": "+0.014 debye (20%)", "in_PBEsol": {"missing_neighbours_per_period_beyond_the_terraces'": 0.0, "fall_in_the_step's_energy_by_relaxation_meV_per_period": 753, "slab": {"face": "(113)", "atoms": {"Ti": 12, "N": 13}, "thickness_in_the_terrace's_layers": 6.2, "cell_ang": [[2.978, 0.0, 0.0], [1.489, 4.938, 0.0], [0.0, 0.0, 27.2]], "upper_face's_atoms_that_lack_neighbours": ["N at 2.23 1.32 21.03; 3 neighbours; moved by +0.00 +0.20 -0.19; bonds -8.8%", "Ti at 0.74 2.39 20.48; 5 neighbours; moved by +0.00 -0.08 -0.10; bonds -4.2%; d centre -3.79 eV", "N at 2.23 3.83 19.91; 5 neighbours; moved by +0.00 +0.01 -0.03; bonds -0.4%"]}}}, {"ending": "the second, in which the atom with fewest neighbours is Ti, with 3, and each period has 0.33 more N atoms than the crystal and its terraces would have", "step_energy_meV_per_period": {"r²SCAN+rVV10": -417, "PBEsol": -396, "RPBE": -432, "LDA": -406}, "step_energy_meV_per_ang": {"r²SCAN+rVV10": -139.4, "PBEsol": -133.1, "RPBE": -142.7, "LDA": -137.4}, "step_energy_at_the_Ti-rich_limit_meV_per_period": {"r²SCAN+rVV10": 264, "PBEsol": 251, "RPBE": 80, "LDA": 320}, "step_energy_at_the_N-rich_limit_meV_per_period": {"r²SCAN+rVV10": -1099, "PBEsol": -1044, "RPBE": -943, "LDA": -1132}, "changes_in_PBEsol's_energy_per_period_in_numerical_checks": {"a slab about 13 Å thick in place of 18": "-25 meV (6%)", "a k-mesh about 1.25 times as coarse each way": "+0 meV (0%)", "the two flat slabs of the nearest thicknesses in place of the line through all": "+4 meV (1%)"}, "trial_with_spin": "In r²SCAN+rVV10, on the relaxation's k-mesh and begun with 1 μB on each transition-metal atom, the thinner slab kept up to 0.48 μB on an atom, and changed in energy by -44 meV for each period of step, with its terrace and all that lies beneath.", "vicinal_face's_surface_energy_J_per_m2": {"r²SCAN+rVV10": 3.309, "PBEsol": 2.946, "RPBE": 2.281, "LDA": 3.244}, "vicinal_face's_work_function_eV": {"r²SCAN+rVV10": 3.5, "PBEsol": 3.37, "RPBE": 3.22, "LDA": 3.58}, "step_dipole_debye_per_period": {"LDA": 0.483}, "change_in_PBEsol's_dipole_on_the_thinner_slab": "-0.002 debye (0%)", "in_PBEsol": {"missing_neighbours_per_period_beyond_the_terraces'": 0.0, "fall_in_the_step's_energy_by_relaxation_meV_per_period": 279, "slab": {"face": "(113)", "atoms": {"Ti": 13, "N": 12}, "thickness_in_the_terrace's_layers": 6.8, "cell_ang": [[2.978, 0.0, 0.0], [1.489, 4.938, 0.0], [0.0, 0.0, 27.2]], "upper_face's_atoms_that_lack_neighbours": ["Ti at 2.98 3.67 21.03; 3 neighbours; moved by +0.00 +0.08 -0.19; bonds -6.1%; d centre -2.73 eV", "N at 0.00 0.00 20.66; 5 neighbours; moved by +0.00 +0.00 +0.08; bonds -1.7%", "Ti at 1.49 1.26 19.91; 5 neighbours; moved by +0.00 -0.09 -0.03; bonds -0.3%; d centre -3.12 eV"]}}}], "terrace's_surface_energy_J_per_m2": {"r²SCAN+rVV10": 4.318, "PBEsol": 3.881, "RPBE": 3.144, "LDA": 4.244}, "terrace's_work_function_eV": {"r²SCAN+rVV10": 4.88, "PBEsol": 4.7, "RPBE": 4.51, "LDA": 4.83}, "crystal's_formation_energy_eV_per_formula_unit": {"r²SCAN+rVV10": -4.09, "PBEsol": -3.89, "RPBE": -3.07, "LDA": -4.36}, "bulk_lattices_ang": {"r²SCAN+rVV10": {"a": 4.235}, "PBEsol": {"a": 4.211}, "RPBE": {"a": 4.28}, "LDA": {"a": 4.181}}, "doubts": ["Some of these results are doubtful; see the notes after them."], "notes_on_the_results": {"doubts": ["Of the second ending: In r²SCAN+rVV10, spin lowers the thinner slab by 44 meV for each period of step, so that method's values, which are without spin, aren't of its lowest state. The other methods weren't tried with spin.", "The energy is negative in r²SCAN+rVV10, PBEsol, RPBE and LDA, by which the unreconstructed terrace may be unstable against forming steps."]}, "run_times": ["r²SCAN+rVV10 fit of a bulk lattice, in VASP, 2 runs (2 atoms): 189 to 1,588 s each on 16 vCPUs (AMD EPYC).", "PBEsol fit of a bulk lattice, in VASP, 2 runs (2 atoms): 48 to 453 s each on 16 vCPUs (AMD EPYC).", "RPBE fit of a bulk lattice, in VASP, 2 runs (2 atoms): 60 to 341 s each on 16 vCPUs (AMD EPYC).", "LDA fit of a bulk lattice, in VASP, 2 runs (2 atoms): 68 to 409 s each on 16 vCPUs (AMD EPYC).", "PBEsol relaxation of a slab, in VASP, 13 runs (7 to 25 atoms): 96 to 1,592 s each on 16 vCPUs (AMD EPYC, Intel Xeon).", "r²SCAN+rVV10 single point of a slab, in VASP, 15 runs (7 to 25 atoms): 163 to 3,051 s each on 16 vCPUs (AMD EPYC, Intel Xeon).", "r²SCAN+rVV10 fit of a bond length, in VASP (2 atoms): 509 s on 16 vCPUs (AMD EPYC).", "PBEsol single point of a slab, in VASP, 17 runs (7 to 25 atoms): 97 to 1,315 s each on 16 vCPUs (AMD EPYC, Intel Xeon).", "PBEsol fit of a bond length, in VASP (2 atoms): 61 s on 16 vCPUs (AMD EPYC).", "RPBE single point of a slab, in VASP, 13 runs (7 to 25 atoms): 135 to 1,173 s each on 16 vCPUs (AMD EPYC, Intel Xeon).", "RPBE fit of a bond length, in VASP (2 atoms): 78 s on 16 vCPUs (AMD EPYC).", "LDA single point of a slab, in VASP, 14 runs (7 to 25 atoms): 108 to 1,731 s each on 16 vCPUs (AMD EPYC, Intel Xeon).", "LDA fit of a bond length, in VASP (2 atoms): 56 s on 16 vCPUs (AMD EPYC)."]}